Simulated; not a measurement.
{"formula": "Sr2AuBi2", "space_group": "C2/m", "property": "optical response and colour of a metal", "method": {"name": "r²SCAN+rVV10", "program": "dft", "known_error": "In our tests on 21 metals, its reflectance near 633 nm missed the measured one by 4 percentage points in the median, but by 19 to 28 in copper, TiN and AuAl₂, and in an earlier test by 38 in VN."}, "notes": ["The spectrum is that of independent particles, without local fields or spin–orbit coupling. The free electrons' damping isn't calculated, but taken as 0.1 eV. The transitions between bands are smeared by 0.1 eV, and their lifetimes, which would smooth peaks and dips, are left out.", "A reflectance is a flat surface's at normal incidence, and the colour is that of its mirror reflection in daylight. They and ε are means over polarisations. The film is free-standing and has that mean ε, and the sunlight is AM1.5G. The sphere is far smaller than the wavelength, and a value for a range is a mean over photon energy.", "r²SCAN+rVV10 puts the filled d bands of Au too high, so any transitions from them begin too low, in a true metal by some tenths of an eV."], "structure": {"cell": {"a": 12.065, "b": 4.743, "c": 12.311, "beta": 116.38}, "sites": [["Sr", "4i", 0.0505, 0, 0.3816], ["Sr", "4i", 0.3314, 0, 0.8301], ["Au", "4i", 0.3858, 0, 0.1745], ["Bi", "4i", 0.103, 0, 0.9503], ["Bi", "4i", 0.3262, 0, 0.3757]], "relaxed_in": "r²SCAN+rVV10", "starting_structure": "a calculated one from the Alexandria database"}, "values": {"unscreened_plasma_energy_of_free_electrons_eV": null, "polarisation_of_plasmon_and_onset": "none, as they are those of the mean ε", "lowest_plasmon_eV": null, "interband_onset_eV": null, "reflectance_percent": {"450 nm": 44, "550 nm": 44, "633 nm": 44, "650 nm": 44}, "permittivity_at_633_nm": {"ε1": 9.3, "ε2": 16}, "interband_ε2": {"0.5 eV": 18, "0.75 eV": 22, "1 eV": 14, "1.25 eV": 15, "1.5 eV": 14, "2 eV": 15, "3 eV": 14, "5 eV": 6.5}, "colour_CIELAB": {"L*": 73, "a*": -1, "b*": 0, "C*": 1}, "sunlight_absorbed_by_an_opaque_piece_percent": 56, "daylight_through_a_10_nm_film_percent": 27, "width_of_hyperbolic_range_eV": 0.0, "absorption_of_a_small_sphere_in_water_um2_per_um3": {"400 to 700 nm": 13, "700 to 1350 nm": 4.9}, "mean_interband_ε2_from_800_to_2500_nm": 16}, "ground_state": {"method": "r²SCAN+rVV10", "program": "dft", "energy_above_hull_meV_per_atom": 71, "magnetic_order": "none"}, "notes_on_the_results": {"notes": ["In this method it is a semimetal, whose few free carriers depend on how the Fermi level is smeared. Their plasma energy comes out about 1.4 eV (1.7 along b, 1.6 at 12° from a and 1.0 at 38° from c), which is too rough to count as a value, and the plasmon gets none either.", "Up to 8 eV, the mean ε₂ of the transitions between bands has local peaks of 22 at 0.7 eV and 16 at 2.4 eV. It is already over 1 at 0.3 eV, the lowest energy that is looked at, so no onset is given.", "At 633 nm, depending on the polarisation, the reflectance runs from 42 to 47%, a contrast of 4 points by the unrounded values.", "The absorption of a small sphere of it in water has no strong, clear peak between 0.5 and 5 eV, but rises to 77 μm² per μm³ by 5 eV. The sphere's plasmon needs ε₁ near −3.5 and a small ε₂.", "From 2.46 eV to 4.77 eV, ε₁ is negative for one polarisation and positive for another. But to count as hyperbolic it has to be larger in size than ε₂ in both, and no such range is 0.05 eV wide. Within that stretch it comes nearest at 3.16 eV, where ε is −4.6 + 15i at 26° from c and 4.6 + 15i along b.", "The remaining notes are on the crystal's structure and ground state.", "Spin–orbit coupling takes the ground state's density of states at the Fermi level from 0.13 to 0.17 per eV per atom."]}, "run_times": {"this_property": ["r²SCAN+rVV10 single point with independent-particle optics (10 atoms, 240 k-points, 175 bands, k·p interpolation between the k-points): 69 s on 16 vCPUs (AMD EPYC)."]}}